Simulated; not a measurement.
{"material": "amorphous Sc₀.₇Hf₀.₃O₁.₆₅ on monolayer WS₂", "family": "amorphous insulators on monolayer channels", "design": {"channel": "WS2", "host": "Sc", "guest": "Hf", "share": 0.3, "nitrogen": 0}, "what": "one cell of amorphous Sc₀.₇Hf₀.₃O₁.₆₅", "formula": "Hf12Sc28O66", "method": "Quenched from the melt with the learned potential PET-MAD, which also gave the vibrations, and relaxed with its cell in r²SCAN (our DFT code). The gap with vibrations is from one snapshot, so its difference from the gap at rest is noisy. A gap is at Γ. It passes over one filled level for every 20 anions, and up to as many empty ones that are spread over fewer than ten atoms. Our DFT code is version 0.2.0, and VASP is version 6.6.1, in our patched build r10. PET-MAD gives forces in two ways, as the gradient of its energy and by a quicker direct prediction, which needn't agree with it. This cell was quenched with the gradient, and the glasses in the method's own check against measurements with the direct forces. The optical permittivity is from r²SCAN in VASP.", "check_against_measurements": {"summary": "This method failed its check, against 20 barriers for holes by photoemission on MoS₂ and WS₂ of one or more layers. A change of insulator was 1.31 eV off (root mean square), where 0.5 was allowed and predicting no change gives 1.28. The values were 1.0 eV off, and the worst, one each of TiO₂ and ZnO, 2.5 eV. Three changes of channel on silica were 0.95 eV off, against 0.57. Six conduction edges by internal photoemission were from 0.4 eV too low to 1.4 eV too high. These figures are from before hydrogen was tethered to the anions in the melt. The channel's gap, which the barrier for electrons subtracts, is unchecked, as are the density, the permittivity and the bonds.", "properties": {}}, "caveats": ["By our own rule, a cell is partly crystallised if its cations' strongest Bragg peak is over half a perfect crystal's. Glassy ones have 0.15 to 0.4 of it, and some lie between.", "The hybrid's gaps of these glasses can miss those of real films by about 2 eV either way. Silica's is 9.9 eV against a measured 8.9 (Afanas'ev and Stesmans, 2000)."], "quench_ps": 14.1, "partly_crystallised": false, "density_g_cm3": 5.539, "optical_permittivity_zz": 4.136, "gap_ev": {"r2scan": 4.283, "hse06": 5.401, "dielectric_dependent_pbe0": 6.079, "dielectric_dependent_pbe0_with_vibrations": 5.721}, "cations": {"Hf": {"anions_around": 6.25, "median_bond_angstrom": 2.1}, "Sc": {"anions_around": 5.929, "median_bond_angstrom": 2.119}}, "largest_force_left_ev_angstrom": 0.043, "structure_from_learned_potential": {"lattice_angstrom": [[11.024, 0.0, 0.0], [0.0, 11.024, 0.0], [0.0, 0.0, 11.024]], "sites_fractional": [["Hf", 0.2735, 0.1166, 0.3023], ["O", 0.3518, 0.4936, 0.1143], ["O", 0.3198, 0.558, 0.7158], ["Hf", 0.1922, 0.2964, 0.54], ["Sc", 0.1372, 0.5411, 0.7676], ["O", 0.2815, 0.7767, 0.143], ["O", 0.7093, 0.7636, 0.5533], ["Sc", 0.8441, 0.9116, 0.1498], ["O", 0.6969, 0.0248, 0.198], ["O", 0.8094, 0.5164, 0.6134], ["O", 0.3017, 0.1417, 0.4897], ["O", 0.7446, 0.8223, 0.0091], ["O", 0.7206, 0.9823, 0.7499], ["O", 0.3197, 0.8951, 0.8262], ["Sc", 0.756, 0.453, 0.2053], ["Hf", 0.2953, 0.9584, 0.5465], ["Sc", 0.6202, 0.9213, 0.6105], ["O", 0.9361, 0.887, 0.5438], ["Hf", 0.6635, 0.6498, 0.6772], ["Sc", 0.8822, 0.7018, 0.9431], ["O", 0.8267, 0.2821, 0.7653], ["Hf", 0.4447, 0.4262, 0.6978], ["Sc", 0.6366, 0.9751, 0.9258], ["Sc", 0.6596, 0.2319, 0.8059], ["O", 0.8862, 0.5635, 0.1031], ["O", 0.2644, 0.1587, 0.9611], ["O", 0.0787, 0.635, 0.6148], ["Sc", 0.5099, 0.3217, 0.2479], ["O", 0.5129, 0.7857, 0.2686], ["O", 0.0645, 0.3905, 0.6514], ["O", 0.7633, 0.7536, 0.2425], ["O", 0.2915, 0.7789, 0.5091], ["Sc", 0.6946, 0.4305, 0.4763], ["Sc", 0.9781, 0.6638, 0.2317], ["O", 0.3596, 0.9495, 0.3587], ["Sc", 0.512, 0.9784, 0.239], ["O", 0.4259, 0.6402, 0.9395], ["O", 0.654, 0.2599, 0.4992], ["O", 0.9421, 0.6755, 0.4196], ["Sc", 0.9754, 0.5152, 0.5154], ["Hf", 0.0203, 0.4344, 0.0344], ["O", 0.1442, 0.9677, 0.4343], ["Hf", 0.2595, 0.6275, 0.0338], ["Sc", 0.8092, 0.8211, 0.4139], ["Sc", 0.3568, 0.1793, 0.8061], ["Sc", 0.1234, 0.8883, 0.1823], ["O", 0.4864, 0.3177, 0.0703], ["Sc", 0.9035, 0.966, 0.7124], ["O", 0.3646, 0.3572, 0.55], ["O", 0.3258, 0.2948, 0.2832], ["Sc", 0.8196, 0.4598, 0.788], ["Sc", 0.2379, 0.4603, 0.2724], ["Hf", 0.1306, 0.8804, 0.8387], ["O", 0.5692, 0.5169, 0.5993], ["Sc", 0.0139, 0.2221, 0.7542], ["O", 0.1522, 0.8955, 0.6553], ["O", 0.9865, 0.7907, 0.0993], ["O", 0.1679, 0.944, 0.0069], ["O", 0.7514, 0.633, 0.8316], ["O", 0.0295, 0.0474, 0.831], ["O", 0.5049, 0.2408, 0.6998], ["O", 0.1304, 0.3298, 0.1512], ["O", 0.1853, 0.4701, 0.9442], ["O", 0.9667, 0.5313, 0.8728], ["O", 0.1326, 0.0703, 0.2007], ["O", 0.4852, 0.0661, 0.8805], ["O", 0.1015, 0.1999, 0.4078], ["O", 0.4658, 0.0133, 0.5955], ["O", 0.3788, 0.0654, 0.1571], ["Sc", 0.515, 0.4721, 0.9829], ["O", 0.1181, 0.5664, 0.1545], ["O", 0.7037, 0.1415, 0.954], ["Sc", 0.4784, 0.1905, 0.5238], ["Sc", 0.0819, 0.1184, 0.0147], ["O", 0.6103, 0.4639, 0.3246], ["O", 0.2024, 0.2015, 0.6989], ["O", 0.8823, 0.1656, 0.3319], ["O", 0.6314, 0.5603, 0.0923], ["O", 0.5369, 0.7732, 0.7179], ["O", 0.0252, 0.2775, 0.9291], ["O", 0.3421, 0.5768, 0.3498], ["O", 0.92, 0.0546, 0.0733], ["O", 0.9497, 0.1154, 0.6083], ["O", 0.5226, 0.891, 0.054], ["Hf", 0.62, 0.7375, 0.128], ["Sc", 0.2965, 0.3277, 0.0328], ["O", 0.861, 0.4358, 0.3685], ["O", 0.8923, 0.3333, 0.1345], ["O", 0.9374, 0.9168, 0.3087], ["O", 0.6857, 0.2754, 0.219], ["Sc", 0.3612, 0.9821, 0.9943], ["O", 0.1389, 0.7543, 0.3217], ["Sc", 0.9932, 0.3089, 0.2978], ["Hf", 0.0884, 0.7803, 0.5039], ["Sc", 0.703, 0.141, 0.363], ["Hf", 0.3363, 0.748, 0.3273], ["O", 0.1862, 0.6998, 0.8709], ["O", 0.5137, 0.1453, 0.3426], ["O", 0.7096, 0.9817, 0.4587], ["O", 0.1091, 0.4299, 0.4089], ["Hf", 0.9832, 0.0526, 0.4395], ["O", 0.6225, 0.417, 0.8311], ["O", 0.9552, 0.8162, 0.8216], ["Sc", 0.7901, 0.1759, 0.1063], ["Sc", 0.3735, 0.7249, 0.7872], ["O", 0.3803, 0.3577, 0.8612]]}, "structure_after_r2scan": {"lattice_angstrom": [[11.059, 0.112, 0.098], [0.112, 11.065, -0.023], [0.098, -0.023, 10.92]], "sites_fractional": [["Hf", 0.2722, 0.1166, 0.3009], ["O", 0.3495, 0.4927, 0.1105], ["O", 0.3172, 0.5537, 0.713], ["Hf", 0.1949, 0.2978, 0.5375], ["Sc", 0.1363, 0.5393, 0.767], ["O", 0.2833, 0.7764, 0.1403], ["O", 0.7172, 0.7661, 0.5622], ["Sc", 0.845, 0.9135, 0.1471], ["O", 0.6973, 0.0262, 0.1933], ["O", 0.8087, 0.5149, 0.6164], ["O", 0.3016, 0.1413, 0.4877], ["O", 0.747, 0.8246, 0.0086], ["O", 0.7185, 0.9895, 0.7499], ["O", 0.3155, 0.8934, 0.8216], ["Sc", 0.7552, 0.4525, 0.2074], ["Hf", 0.2924, 0.9596, 0.5475], ["Sc", 0.6162, 0.9206, 0.6166], ["O", 0.9359, 0.8903, 0.5417], ["Hf", 0.6642, 0.649, 0.6794], ["Sc", 0.8841, 0.7027, 0.9397], ["O", 0.8314, 0.2829, 0.7649], ["Hf", 0.4452, 0.4235, 0.6976], ["Sc", 0.6378, 0.9782, 0.931], ["Sc", 0.6659, 0.2289, 0.7996], ["O", 0.8858, 0.5641, 0.1062], ["O", 0.2654, 0.157, 0.9603], ["O", 0.0776, 0.6353, 0.6149], ["Sc", 0.5095, 0.3227, 0.2526], ["O", 0.5154, 0.784, 0.2706], ["O", 0.0671, 0.3911, 0.6522], ["O", 0.7666, 0.7554, 0.2433], ["O", 0.2924, 0.7794, 0.5107], ["Sc", 0.6957, 0.4277, 0.4799], ["Sc", 0.9756, 0.666, 0.2308], ["O", 0.3613, 0.9496, 0.3594], ["Sc", 0.5122, 0.9778, 0.2391], ["O", 0.422, 0.6358, 0.9317], ["O", 0.6523, 0.2583, 0.4985], ["O", 0.9434, 0.6768, 0.4206], ["Sc", 0.9742, 0.5174, 0.5165], ["Hf", 0.0215, 0.4355, 0.0345], ["O", 0.1458, 0.9685, 0.4318], ["Hf", 0.2578, 0.6276, 0.0307], ["Sc", 0.8092, 0.8236, 0.4161], ["Sc", 0.3602, 0.1741, 0.8041], ["Sc", 0.1202, 0.8892, 0.1846], ["O", 0.4872, 0.318, 0.0748], ["Sc", 0.9028, 0.9689, 0.712], ["O", 0.3675, 0.3535, 0.55], ["O", 0.3237, 0.2953, 0.2863], ["Sc", 0.8176, 0.4587, 0.7928], ["Sc", 0.2358, 0.4627, 0.2713], ["Hf", 0.1274, 0.8818, 0.8399], ["O", 0.5692, 0.5175, 0.6027], ["Sc", 0.0169, 0.2219, 0.7534], ["O", 0.1467, 0.897, 0.6545], ["O", 0.9886, 0.7903, 0.0954], ["O", 0.1678, 0.9445, 0.0083], ["O", 0.7494, 0.6344, 0.8349], ["O", 0.0298, 0.0491, 0.8317], ["O", 0.5086, 0.2385, 0.6999], ["O", 0.1311, 0.331, 0.1517], ["O", 0.1854, 0.47, 0.9424], ["O", 0.9655, 0.5323, 0.8731], ["O", 0.13, 0.0724, 0.2025], ["O", 0.4837, 0.0578, 0.8806], ["O", 0.0995, 0.2016, 0.4107], ["O", 0.4602, 0.0136, 0.5998], ["O", 0.3786, 0.0643, 0.1559], ["Sc", 0.5137, 0.4724, 0.9853], ["O", 0.117, 0.5678, 0.1543], ["O", 0.7014, 0.1452, 0.9536], ["Sc", 0.4772, 0.1867, 0.5237], ["Sc", 0.0834, 0.1199, 0.0155], ["O", 0.6112, 0.4643, 0.3292], ["O", 0.2057, 0.2005, 0.6973], ["O", 0.8821, 0.166, 0.3311], ["O", 0.6309, 0.5608, 0.0932], ["O", 0.5343, 0.7727, 0.7171], ["O", 0.0269, 0.2786, 0.9292], ["O", 0.3416, 0.5777, 0.3453], ["O", 0.9216, 0.055, 0.0725], ["O", 0.9492, 0.1161, 0.6082], ["O", 0.5234, 0.8885, 0.0559], ["Hf", 0.6252, 0.7374, 0.1288], ["Sc", 0.2993, 0.3256, 0.0318], ["O", 0.8608, 0.4356, 0.3704], ["O", 0.8925, 0.3336, 0.1335], ["O", 0.939, 0.9167, 0.3062], ["O", 0.6861, 0.2761, 0.2206], ["Sc", 0.3604, 0.9756, 0.9942], ["O", 0.1406, 0.756, 0.3222], ["Sc", 0.9928, 0.3088, 0.298], ["Hf", 0.0888, 0.7802, 0.5053], ["Sc", 0.7029, 0.1391, 0.3616], ["Hf", 0.3379, 0.7485, 0.3261], ["O", 0.1827, 0.7002, 0.8696], ["O", 0.5145, 0.1449, 0.3408], ["O", 0.7019, 0.9795, 0.4579], ["O", 0.1081, 0.4303, 0.4086], ["Hf", 0.9851, 0.054, 0.4375], ["O", 0.626, 0.4144, 0.8324], ["O", 0.9534, 0.8193, 0.8194], ["Sc", 0.7909, 0.1783, 0.1035], ["Sc", 0.3688, 0.7224, 0.779], ["O", 0.3831, 0.3542, 0.8625]]}, "run_times": ["r²SCAN and HSE06 on the channel in our DFT code, 2 runs (3 to 12 atoms): 22 to 28 s each on 16 vCPUs (AMD EPYC, Intel Xeon).", "melt and quench of the film with PET-MAD, 16 runs (126 atoms): 1,085 to 2,797 s each on 4 vCPUs (AMD EPYC, Intel Xeon).", "relaxation of the sheet on the film with PET-MAD and D3, 16 runs (162 atoms): 327 to 798 s each on 4 vCPUs (AMD EPYC, Intel Xeon).", "r²SCAN+rVV10 relaxation of the stack in our DFT code, 16 runs (162 atoms): 75 to 151 s each on 16 vCPUs (AMD EPYC, Intel Xeon).", "melt, quench and vibrations of the glass with PET-MAD, on its energy's gradient, 6 runs (106 atoms): 1,701 to 3,241 s each on 4 vCPUs (AMD EPYC, Intel Xeon).", "r²SCAN relaxation of the glass in our DFT code, 6 runs (106 atoms): 97 to 909 s each on 16 vCPUs (AMD EPYC, Intel Xeon).", "levels of the glass in our DFT code, once with HSE06 and twice with dielectric-dependent PBE0, 6 runs (106 atoms): 314 to 906 s each on 16 vCPUs (AMD EPYC, Intel Xeon)."]}